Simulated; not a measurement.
{"material": "amorphous Al₆₇Si₁₈Bi₁₅ oxide", "nominal_atomic_percent": {"Al": 25.87, "Bi": 5.79, "O": 61.39, "Si": 6.95}, "how_its_cells_were_made": "The learned potential PET-MAD-S 1.6 cooled 6 melts of about 101 atoms (starting temperature 3200 to 3400 K) at 71 to 76 K/ps, with its pressure corrected to DFT's, to 45% of their starting temperature, and then to 300 K in a few ps. VASP, in r²SCAN+rVV10 without spin, then relaxed each glass's atoms and volume at 0 K. Springs kept the hot anions from pairing. So fast a quench leaves more disorder than a real glass has, and the composition may really crystallise or unmix.", "cells": 6, "density": {"method": "The volume that VASP's r²SCAN+rVV10 gave after the learned potential's quench.", "known_error": "It was 4% from the measured density (root mean square) in 45 oxide glasses and dense films.", "g_per_cm3": 4.18}, "thermal_conductivity": {"method": "Calculated by the harmonic theory of Allen and Feldman, in r²SCAN+rVV10 without spin, by our plane-wave PAW DFT code. That relaxed each cell's atoms again at its volume, to 0.003 eV/Å, and found its force constants by perturbation theory, at 500 eV and Γ. They were interpolated to 4×4×4 wavevectors, with the long-ranged forces of the Born charges. A mode's diffusivity sums its couplings to the others by the heat flux, and we gave that sum's delta function a Gaussian's standard deviation of 1.4 meV, which is four spacings of the lower half of the modes. The modes have Bose–Einstein statistics, and the structure is frozen at every temperature. Anharmonicity, the long free paths of sound waves, any electrons' heat and a film's interfaces are left out.", "known_error": "It usually reads low, and it failed its check on films. For about 55 bulk oxide glasses at room temperature, it gave a median 0.8 of the measured value, and 0.65 to 1.1 for eight in ten. About a quarter of those were measured as diffusivities, which we multiplied by our own heat capacities. For 19 oxide and nitride films the median was 0.8 too, but that range was 0.5 to 1.6, and it predicted the changes between one laboratory's films no better than assuming none. In–Zn and In–Ga–Zn oxides read 0.45 to 0.75, and no oxide of Hf or Zr could be checked. Other temperatures are nearly unchecked, and the cold values can be much lower still, as Si₃N₄'s was at 100 K.", "numerical_tests": "In tests on three to fourteen oxide cells each, other k-points, a higher cutoff or HSE06 moved the value at 300 K by under 2%. Twice the atoms moved Al₂O₃'s by 2%, and SiO₂'s by −1 ± 8%. VASP's force constants, with our own sum, agreed within 3% in two cells.", "cautions": ["Some of these results are doubtful; see the notes after them."], "at_300_k_w_per_m_k": 0.993, "its_standard_error_over_the_cells": 0.02, "by_cell_at_300_k_w_per_m_k": {"1": 0.941, "2": 1.08, "3": 0.962, "4": 0.997, "5": 0.996, "6": 0.988}, "thermal_diffusivity_at_300_k_mm2_per_s": 0.444, "by_temperature_w_per_m_k": {"100 K": 0.396, "150 K": 0.614, "200 K": 0.781, "250 K": 0.904, "300 K": 0.993, "400 K": 1.11, "500 K": 1.18, "600 K": 1.22}, "notes_on_the_results": {"cautions": ["In cell 5, some interpolated modes away from Γ are imaginary, and are left out."]}}, "minimum_thermal_conductivity": {"method": "Cahill and Pohl's formula, for comparison, with the speeds of sound from Voigt's averages of VASP's r²SCAN+rVV10 elastic constants. For those a learned potential proposed how the ions follow a strain.", "known_error": "For about 75 oxides and nitrides, the value at 300 K was a median 1.0 times the measured one, and 0.7 to 1.6 for eight in ten. Such cells' Young's moduli average about a fifth under the measured ones, so the speeds are probably a tenth low.", "longitudinal_and_transverse_speeds_km_per_s": [5.86, 3.25], "at_300_k_w_per_m_k": 1.1, "at_high_temperature_w_per_m_k": 1.3}, "thermodynamics": {"method": "Our harmonic sums over the same r²SCAN+rVV10 modes of our DFT code, at constant volume.", "known_error": "They weren't checked against measurements. They leave out anharmonicity, expansion, the glass transition and the configurational entropy.", "heat_capacity_j_per_g_k": {"100 K": 0.185, "150 K": 0.297, "200 K": 0.393, "250 K": 0.472, "300 K": 0.534, "400 K": 0.622, "500 K": 0.676, "600 K": 0.711}, "vibrational_entropy_at_300_k_j_per_k_and_mole_of_atoms": 15.5, "zero_point_energy_mev_per_atom": 87.8}, "vibrations": {"method": "Our sums over the same harmonic r²SCAN+rVV10 modes and Allen–Feldman diffusivities of our DFT code, with the cells pooled. A participation ratio is 1 where all atoms share a mode's energy equally.", "known_error": "They weren't checked against measurements. In four cells of various glasses, VASP's wavenumbers agreed within about 5 cm⁻¹ (root mean square). So small a cell describes the lowest band poorly, and overstates a localised mode's participation ratio.", "columns": ["per cent of the modes", "their mean diffusivity in mm²/s", "per cent of the conductivity at 300 K", "their mean participation ratio at Γ", "per cent of the infrared intensity at Γ, by the Born charges of every cell"], "by_wavenumber_per_cm": {"0 to 100": [6.5, 0.483, 10.7, 0.1, 1.2], "100 to 200": [11.9, 0.526, 20.4, 0.42, 2.9], "200 to 300": [13.9, 0.546, 23.0, 0.47, 4.8], "300 to 400": [13.9, 0.488, 18.4, 0.46, 8.8], "400 to 500": [11.6, 0.432, 11.8, 0.44, 11.8], "500 to 600": [10.4, 0.352, 7.2, 0.38, 11.8], "600 to 700": [9.2, 0.302, 4.5, 0.32, 15.8], "700 to 800": [7.4, 0.219, 2.1, 0.22, 13.3], "800 to 900": [6.2, 0.162, 1.0, 0.13, 13.1], "900 to 1000": [5.2, 0.168, 0.7, 0.11, 9.0], "1000 to 1100": [2.8, 0.121, 0.2, 0.07, 5.0], "1100 to 1200": [1.0, 0.08, 0.0, 0.03, 2.6]}}, "dielectric_response": {"method": "Perturbation theory in r²SCAN+rVV10 by our DFT code, on a shifted 2×2×2 mesh, with the ions' part from the harmonic modes at Γ. One soft mode can dominate that part in a cell, so these are medians over every cell.", "known_error": "These weren't themselves checked against measurements. In 356 oxide cells both constants were a median 2% above those of a method in VASP, whose static constant erred by about 25% against measured oxides. That one was 1.6 to 1.8 times too high for five of nine films with much La or Zr, and only 0.4 to 0.6 of the four highest measured constants, those of Nb₂O₅, SrTa₂O₆, LaLuO₃ and a bismuth borate.", "electronic_dielectric_constant": 3.11, "static_dielectric_constant": 10.9, "mean_born_charges_e": {"Al": 2.8, "Bi": 3.89, "O": -1.92, "Si": 3.2}}, "run_times": ["r²SCAN+rVV10 relaxation, perturbation theory with a field and Allen–Feldman sums in our DFT code, 6 runs (101 atoms): 381 to 495 s each on 16 vCPUs (AMD EPYC)."]}